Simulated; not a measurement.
{"formula": "Cu3O2(AsO4)", "space_group": "Cmc2_1", "property": "magnetic ground state among collinear orders", "method": {"name": "r²SCAN", "program": "dft", "known_error": "On insulators without a U in our tests, it told rightly whether a magnet has a net moment or is an antiferromagnet in 124 of 135, missed measured ordered moments by 0.4 μB on average, and gave an order to 9 of 22 that really have none. Its competing phases and elements may have used any of our builds. Put on one zero, their energies agreed within 0.13 meV per atom in nine of ten, but about one magnetic run in fifty ended in another state."}, "notes": ["The moments are spins alone, and a site's is that within a sphere whose radius is about 0.4 of its atom's shortest bond.", "A label such as Cu2 counts that element's sites, in the structure's order."], "caution": "Some of these results are doubtful; see the notes after them.", "values": {"magnetic_order": "antiferromagnetic", "kind_of_order_is_decided_in_this_method": false, "net_moment_μB_per_formula_unit": 0.0, "site_moments_μB": {"Cu2": [0.66, -0.66], "O3": [0.11, -0.11], "O4": [0.07, -0.07]}, "list_of_orders": [{"order": "the ground state's order (spins opposed in all of the Cu2–Cu2 pairs at 3.03 Å, all at 3.90 Å, none at 4.01 Å and all at 5.86 Å)", "energy_meV_per_magnetic_atom": -0.6}, {"order": "parallel spins", "energy_meV_per_magnetic_atom": 0}, {"order": "spins opposed in all of the Cu2–Cu2 pairs at 3.03 Å, half at 3.90 Å, half at 4.01 Å and none at 5.86 Å", "energy_meV_per_magnetic_atom": 0.4}, {"order": "spins opposed in all of the Cu2–Cu2 pairs at 3.03 Å, half at 3.90 Å, half at 4.01 Å and all at 5.86 Å", "energy_meV_per_magnetic_atom": 0.7}]}, "structure": {"cell": {"a": 8.083, "b": 11.538, "c": 5.214}, "sites": [["Cu", "4a", 0, 0.0077, 0], ["Cu", "8b", 0.1875, 0.3745, 0.1351], ["As", "4a", 0, 0.3009, 0.5831], ["O", "4a", 0, 0.3249, 0.9054], ["O", "4a", 0, 0.421, 0.3827], ["O", "8b", 0.1552, 0.0153, 0.7479], ["O", "8b", 0.17, 0.2328, 0.4738]], "relaxed_in": "r²SCAN", "starting_structure": "a calculated one from the Alexandria database"}, "ground_state": {"method": "r²SCAN", "program": "dft", "energy_above_hull_meV_per_atom": 70}, "notes_on_the_results": {"notes": ["By their coarse meshes of k-points, the list's energies can be several meV off.", "The magnetic order is undecided, since the lowest states are too close to rank with confidence. One of them has a net moment of 2.0 μB per formula unit, and the values are for another. Spins are opposed in all of the Cu2–Cu2 pairs at 3.03 Å and in all at 3.90 Å. The spins form alternating (210) layers, 1.0 Å apart.", "This is the lowest state found from 14 collinear starts. The list's distances and energies, per magnetic atom, are from rougher runs with fewer k-points, on the structure relaxed from parallel spins. With the full k-points, and relaxed only where that promised a gain, this state lies 0.6 meV per magnetic atom below parallel spins. Relaxing this order promised next to no gain, so its structure is the one to which the parallel start relaxed. The gap depends on the order: in r²SCAN and on the same k-points, another state, with a net moment of 2.0 μB per formula unit, has a gap that is 0.05 eV narrower. In the rougher runs, an opposed order at +0.4 meV per magnetic atom has a gap in r²SCAN that is 0.11 eV wider than parallel spins'. The list leaves out further states, from +2.8 up. The atoms that count as magnetic here are 2/3 of the Cu.", "Without a U, the gap in r²SCAN of a compound with moments on an open d shell can be several times too narrow."]}}